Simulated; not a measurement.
{"formula": "GdCuIn", "space_group": "P-62m", "property": "a calculation that gave no result", "of": {"calculation": "the Boltzmann equation for a magnet"}, "method": {"name": "An attempt at harmonic phonons and their coupling to each spin's electrons by linear response in PBEsol, without spin–orbit coupling, and then at the Boltzmann equation", "program": "dft"}, "notes": ["The remaining notes are on the crystal's structure and ground state.", "r²SCAN can choose the wrong magnetic order in a metal."], "structure": {"cell": {"a": 7.242, "c": 4.227}, "sites": [["Gd", "3f", 0.4136, 0, 0], ["Cu", "1a", 0, 0, 0], ["Cu", "2d", "1/3", "2/3", 0.5], ["In", "3g", 0.7511, 0, 0.5]], "relaxed_in": "r²SCAN", "starting_structure": "a calculated one from the Open Quantum Materials Database"}, "ground_state": {"method": "r²SCAN", "program": "dft", "energy_above_hull_meV_per_atom": 0, "magnetic_order": "ferromagnetic"}, "notes_on_the_results": {"notes": ["No value is given. Its electrons' response to the phonons didn't converge. For the linear response, the crystal was first relaxed again in PBEsol, where its volume is 3.0% smaller and its cell's proportions change by 8%. The moments within its atoms' spheres are 3% below the ground state's, and its net moment is 7.22 μB per formula unit, against the ground state's 7.68. PBEsol treats the f electrons of Gd as ordinary band electrons, which is wrong where they are nearly localised."]}, "run_times": {"this_calculation": ["PBEsol single point, 2 runs (9 atoms, spin-polarised): 22 s (96 k-points) and 50 s (637 k-points) on 4 vCPUs (Intel Xeon).", "PBEsol relaxation, 2 runs (9 atoms, spin-polarised): 66 s (250 k-points, 4 steps) and 78 s (225 k-points, 8 steps) on 4 vCPUs (Intel Xeon).", "PBEsol DFPT electron–phonon coupling with its ground state and Boltzmann resistivity, with its SCF unconverged (9 atoms, 324 k-points, 12-point q-mesh, spin-polarised): 3.7 min on 60 vCPUs (Intel Xeon).", "Together these used 3.9 vCPU-hours."]}}